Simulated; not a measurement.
{"formula": "P2Se", "space_group": "C2/m", "property": "electric field gradients and quadrupole couplings", "method": {"name": "r²SCAN+rVV10", "program": "dft", "known_error": "In our tests on 74 crystals, 83 quadrupole couplings of various elements lay typically 10% from the measured ones, and within 25% four times in five, though small ones can be far off."}, "notes": ["The gradients are for atoms at rest. Vzz is the tensor's principal value of largest size. A site's number counts its element's sites in the structure's order."], "caution": "The crystal's structure or ground state is in some doubt; see the notes after the results.", "structure": {"cell": {"a": 10.703, "b": 3.313, "c": 8.697, "beta": 95.6}, "sites": [["P", "4i", 0.0939, 0, 0.1853], ["P", "4i", 0.2795, 0, 0.0848], ["Se", "4i", 0.3602, 0, 0.6351]], "relaxed_in": "r²SCAN+rVV10", "starting_structure": "a calculated one from the Alexandria database"}, "values": {"sites": {"P1": {"Vzz_1e21_V_per_m2": -8.6, "asymmetry": 0.35, "Vzz_axis": "at 44° to its shortest bond (to P)"}, "P2": {"Vzz_1e21_V_per_m2": -6.95, "asymmetry": 0.23, "Vzz_axis": "at 53° to its shortest bond (to P)"}, "Se": {"Vzz_1e21_V_per_m2": -51.3, "asymmetry": 0.26}}}, "ground_state": {"method": "r²SCAN+rVV10", "program": "dft", "energy_above_hull_meV_per_atom": 91, "magnetic_order": "none"}, "notes_on_the_results": {"notes": ["By Löwdin's projections, P1's p orbital along the axis of Vzz holds 1.25 electrons, and the two across it 0.90 each on average; P2's p orbital along the axis of Vzz holds 1.31 electrons, and the two across it 0.97 each on average. These counts move charge from anions to cations, so they compare only between sites with like neighbours, and to about 0.03 electron. In our tests such counts followed large changes of a gradient, but not always those of about 10%.", "The remaining notes are on the crystal's structure and ground state.", "The crystal's relaxation began in space group P-1 with 6 atoms in the primitive cell, and ended within 0.03 Å of the higher symmetry of space group C2/m.", "At its size, the gap in r²SCAN+rVV10 is typically 20 to 40% too narrow, by our tests, and can be under half the real one."]}, "run_times": {"this_property": ["r²SCAN+rVV10 single point with electric field gradients (6 atoms, 264 k-points): 4 s on 16 vCPUs (Intel Xeon).", "r²SCAN+rVV10 single point (6 atoms, 264 k-points): 10 s on 16 vCPUs (Intel Xeon).", "Together these used 3.7 vCPU-minutes."]}}